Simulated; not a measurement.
{"formula": "CuSc6Se5", "space_group": "C2/m", "property": "plasma frequency and Fermi velocity", "method": {"name": "r²SCAN", "program": "The DFT code and BoltzTraP2 26.3.1", "known_error": "In our tests on 28 metals, its plasma frequencies missed the measured ones by 13% in the median and were mostly too high, most of all in the magnets Fe and FeSn, at 1.7 and 2.6 times the measured."}, "notes": ["BoltzTraP2 interpolated the bands from 249 irreducible k-points. The sums over the Fermi surface are at 300 K, without spin–orbit coupling. The plasma frequency is Drude's, unscreened. All electrons are taken to have one mean free path λ, which isn't calculated. Correlations that make electrons heavier are left out."], "values": {"plasma_frequency_eV": 2.42, "rms_fermi_velocity_1e5_m_per_s": 4.05, "resistivity_times_mean_free_path_1e-16_ohm_m2": 34.8, "lowest_plasma_frequency_eV": 2.31, "highest_plasma_frequency_eV": 2.52, "resistivity_times_mean_free_path_along_best_axis_1e-16_ohm_m2": 31.7, "resistivity_times_mean_free_path_along_worst_axis_1e-16_ohm_m2": 39.0}, "structure": {"cell": {"a": 6.687, "b": 11.56, "c": 6.679, "beta": 109.44}, "sites": [["Cu", "2a", 0, 0, 0], ["Sc", "4i", 0.2335, 0, 0.7613], ["Sc", "8j", 0.235, 0.1569, 0.236], ["Se", "2d", 0, 0.5, 0.5], ["Se", "4g", 0, 0.3344, 0], ["Se", "4h", 0, 0.1733, 0.5]], "relaxed_in": "r²SCAN", "starting_structure": "a calculated one from the Alexandria database"}, "ground_state": {"method": "r²SCAN", "program": "dft", "energy_above_hull_meV_per_atom": 2, "magnetic_order": "none"}, "notes_on_the_results": {"notes": ["The plasma frequency is 2.52 eV at 3° from a, 2.44 along b and 2.31 at 3° from the normal to the ab plane, with a root mean square of 2.42. On their own k-mesh, these sums have 0.28 states per eV and atom at the Fermi level.", "The resistivity times λ is 31.7 × 10⁻¹⁶ Ω m² at 12° from a, 34.5 along b and 39.0 at 12° from the normal to the ab plane, with a harmonic mean of 34.8."]}, "run_times": {"this_property": ["r²SCAN single point with band energies, 3 runs (12 atoms, 192 k-points): from 17 s (bands at 94 k-points) to 28 s (bands at 320 k-points) on 16 vCPUs (AMD EPYC), summing to 70 s.", "BoltzTraP2, band interpolation and Boltzmann transport, 2 runs (12 atoms, 7 bands): 2 s (94 irreducible k-points) and 3 s (249 irreducible k-points) on 4 vCPUs (AMD EPYC).", "Together these used 19 vCPU-minutes."]}}